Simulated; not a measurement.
{"formula": "Y2Rh3PdIn2", "space_group": "P3m1", "property": "electric field gradients and quadrupole couplings", "method": {"name": "r²SCAN", "program": "our DFT code", "known_error": "In our tests on 74 crystals, 83 quadrupole couplings of various elements lay typically 10% from the measured ones, and within 25% four times in five, though small ones can be far off."}, "notes": ["The gradients are for atoms at rest. Vzz is the tensor's principal value of largest size. A coupling is the size of eQVzz/h, for the isotope's tabulated quadrupole moment Q (Stone, IAEA, INDC(NDS)-0833, 2021). A site's number counts its element's sites in the structure's order.", "Spin–orbit coupling is left out, which can move the gradients at and beside In. In our tests it moved some heavy elements' by next to nothing, and Bi's in Bi₂Se₃ by over half.", "The gradient at Pd is what is left of large parts that cancel. In our repeats of gradients over 0.3 × 10²¹ V/m² that passed our other checks, our DFT code's and VASP's sizes differed by over a quarter at 3 of 36 sites of Pd and 12 of 55 of Pt."], "values": {"sites": {"Y1": {"Vzz_1e21_V_per_m2": -5.17, "asymmetry": 0.0}, "Y2": {"Vzz_1e21_V_per_m2": -4.06, "asymmetry": 0.0}, "Rh1": {"Vzz_1e21_V_per_m2": -2.55, "asymmetry": 0.0}, "Rh2": {"Vzz_1e21_V_per_m2": -2.85, "asymmetry": 0.0}, "Rh3": {"Vzz_1e21_V_per_m2": -1.42, "asymmetry": 0.0}, "Pd": {"Vzz_1e21_V_per_m2": -2.95, "asymmetry": 0.0, "isotope": "105Pd", "quadrupole_coupling_size_MHz": 47.1, "highest_NQR_line_MHz": 14.1}, "In1": {"Vzz_1e21_V_per_m2": 13.3, "asymmetry": 0.0, "Vzz_axis": "along c", "isotope": "115In", "quadrupole_coupling_size_MHz": 249, "highest_NQR_line_MHz": 41.4}, "In2": {"Vzz_1e21_V_per_m2": 16.0, "asymmetry": 0.0, "Vzz_axis": "along c", "isotope": "115In", "quadrupole_coupling_size_MHz": 300, "highest_NQR_line_MHz": 49.9}}}, "structure": {"cell": {"a": 4.516, "c": 8.849}, "sites": [["Y", "1a", 0, 0, 0], ["Y", "1b", "1/3", "2/3", 0.4895], ["Rh", "1a", 0, 0, 0.3327], ["Rh", "1a", 0, 0, 0.6592], ["Rh", "1b", "1/3", "2/3", 0.1598], ["Pd", "1b", "1/3", "2/3", 0.8307], ["In", "1c", "2/3", "1/3", 0.2433], ["In", "1c", "2/3", "1/3", 0.7368]], "relaxed_in": "r²SCAN", "starting_structure": "a calculated one from the Open Quantum Materials Database"}, "ground_state": {"method": "r²SCAN", "program": "our DFT code", "energy_above_hull_meV_per_atom": 89, "magnetic_order": "none"}, "notes_on_the_results": {"notes": ["By Löwdin's projections, In1's p orbital along the axis of Vzz holds 0.68 electrons, and the two across it 0.74 each on average; In2's p orbital along the axis of Vzz holds 0.63 electrons, and the two across it 0.76 each on average. These counts move charge from anions to cations, so they compare only between sites with like neighbours, and to about 0.03 electron. In our tests an imbalance of under 0.2 electron followed the gradient poorly.", "At Y1, Y2, Rh1, Rh2, Rh3 and Pd, a coarser mesh of k-points may change the gradient by up to a quarter, or by 0.04 × 10²¹ V/m² where it is small."]}, "run_times": {"this_property": ["Our DFT code, r²SCAN single point with electric field gradients, 2 runs (8 atoms): 16 s (1,536 k-points) and 26 s (3,087 k-points) on 16 vCPUs (AMD EPYC).", "Our DFT code, r²SCAN single point (8 atoms, 726 k-points): 27 s on 4 vCPUs (AMD EPYC).", "Together these used 13 vCPU-minutes."]}}